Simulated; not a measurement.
{"formula": "CoTiO3", "space_group": "R-3", "property": "the optical frequencies, with the atoms that move in each", "method": {"name": "lattice dynamics at Γ, starting from the crystal as relaxed in rev-vdW-DF2", "program": "VASP 6.6.1", "run_in": "rev-vdW-DF2", "as_run": ["VASP calculated the vibrations at Γ from displacements in rev-vdW-DF2, for the relaxed crystal, in its magnetic order."], "in_general": "The harmonic frequencies at the zone centre of the primitive cell are calculated in the ground state's own method and magnetic order, for a metal or an insulator. They leave out the longitudinal shift, anharmonicity and the rest of the zone, so they can't show that a crystal is stable. Against 15 or more crystals' measurements, r²SCAN's and HSE06's highest frequency was typically 2 or 3% off, more if soft. Our DFT code gives the force constants, or VASP the forces on displaced atoms, from which our own scripts take them. The scripts impose the crystal's symmetry and the acoustic sum rule, and find the modes.", "caveats": ["The ground state's runs didn't search the filling of the open d or f shell, so a state of lower energy, perhaps with a gap, may have been missed."]}, "notes": ["VASP calculated the vibrations at Γ from displacements in rev-vdW-DF2, for the relaxed crystal, in its magnetic order."], "structure": {"cell": {"a": 5.027, "c": 13.9}, "sites": [["Co", "6c", 0, 0, 0.149], ["Ti", "6c", 0, 0, 0.3545], ["O", "18f", 0.0181, 0.3647, 0.9199]], "relaxed_in": "rev-vdW-DF2", "starting_structure": "a measured one from the Crystallography Open Database"}, "values": {"lowest_optical_vibration_at_Γ_in_cm⁻¹": 135, "highest_vibration_at_Γ_without_the_longitudinal_shift_in_cm⁻¹": 645}, "notes_on_the_results": {"notes": ["Optical vibrations at Γ in cm⁻¹, each with the element that has the largest share of its kinetic energy: 135 (×2, 88% Co), 166 (92% Co), 216 (90% Ti), 228 (×2, 45% Ti), 259 (50% Co), 266 (×2, 95% O), 287 (×2, 78% O), 321 (×2, 55% Ti), 345 (56% O), 370 (99% O), 399 (×2, 95% O), 433 (×2, 71% O), 452 (97% O), 457 (69% O), 499 (×2, 87% O), 583 (×2, 87% O), 632 (96% O), 645 (99% O).", "Each element's frequency in cm⁻¹, if one of its atoms moved in every primitive cell, all in step, with the other atoms held, as a root mean square over sites and directions: Co 192, Ti 318 and O 430. The root mean square of all the frequencies at Γ, with the three acoustic ones as zero, is 372 cm⁻¹."]}, "run_times": {"this_calculation": ["VASP, rev-vdW-DF2 forces in one displaced cell for Γ phonons, 10 runs (20 atoms, 500 k-points, spin-polarised): 86 min to 2.7 h each on 16 vCPUs, summing to 22 h."]}}